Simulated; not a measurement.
{"material": "amorphous Mg₂Sc₂O₅ on 4H-SiC", "family": "amorphous insulators on GaN and silicon carbide", "design": {"channel": "4H-SiC", "host": "Mg", "guest": "Sc", "share": 0.5, "nitrogen": 0}, "what": "one cell of amorphous Mg₂Sc₂O₅", "formula": "Mg26Sc26O65", "method": "Quenched from the melt with the learned potential PET-MAD, which also gave the vibrations, and relaxed with its cell in r²SCAN (our DFT code). The gap with vibrations is from one snapshot, so its difference from the gap at rest is noisy. A gap is at Γ. It passes over one filled level for every 20 anions, and up to as many empty ones that are spread over fewer than ten atoms. The optical permittivity is from r²SCAN in VASP.", "check_against_measurements": {"summary": "Barriers for holes were compared with 18 photoemission values from three groups, mostly of simple oxides on GaN. A change of insulator within one group's values was 0.63 eV off, against 1.03 eV for predicting no change, but among the metal oxides alone it was hardly better than predicting no change. Barriers for electrons failed the same check (1.6 eV off, no better than no change), and oxynitrides, the interface's own dipole and the other properties are unchecked.", "properties": {"barrier for holes": {"bar": "missed, with an error in a change of 0.63 eV, where 0.5 was allowed and predicting no change gives 1.03", "least_change_taken_as_resolved": "0.65 eV"}}, "failed": {"barrier for electrons": "an error in a change of 1.63 eV, against a bar of 0.50 and 1.60 for predicting no change"}}, "known_limit": "Against 12 measured cases on GaN and SiC, ten of this method's conduction edges were within about 0.8 eV, as often high as low. MgO's was about 3 eV too low, and that of an oxide of Al and Ti 1.5 eV too high. So a change in the barrier for electrons between insulators was no better than predicting none.", "caveats": ["By our own rule, a cell is partly crystallised if its cations' strongest Bragg peak is over half a perfect crystal's. Glassy ones have 0.15 to 0.4 of it, and some lie between.", "The hybrid's gaps of these glasses can miss those of real films by about 2 eV either way. Silica's is 9.9 eV against a measured 8.9 (Afanas'ev and Stesmans, 2000), and MgO's barriers on GaN are 2.3 eV for holes and 0.1 for electrons, against a measured 1.2 and 2.8 (Supardan and colleagues, 2019)."], "quench_ps": 14.7, "partly_crystallised": false, "density_g_cm3": 3.338, "optical_permittivity_zz": 3.555, "gap_ev": {"r2scan": 4.355, "hse06": 5.355, "dielectric_dependent_pbe0": 6.383, "dielectric_dependent_pbe0_with_vibrations": 6.032}, "cations": {"Mg": {"anions_around": 4.769, "median_bond_angstrom": 2.026}, "Sc": {"anions_around": 5.692, "median_bond_angstrom": 2.106}}, "largest_force_left_ev_angstrom": 0.042, "structure_from_learned_potential": {"lattice_angstrom": [[11.243, 0.0, 0.0], [0.0, 11.243, 0.0], [0.0, 0.0, 11.243]], "sites_fractional": [["O", 0.9018, 0.2303, 0.7499], ["Mg", 0.4113, 0.8181, 0.8252], ["Sc", 0.0155, 0.9061, 0.3823], ["O", 0.8562, 0.7798, 0.8486], ["Mg", 0.9652, 0.6457, 0.8117], ["O", 0.6024, 0.4891, 0.0587], ["Sc", 0.4566, 0.6843, 0.2816], ["Sc", 0.763, 0.0473, 0.3858], ["Sc", 0.6065, 0.4912, 0.7375], ["Sc", 0.286, 0.0566, 0.6843], ["O", 0.4938, 0.7741, 0.4433], ["Mg", 0.9415, 0.2769, 0.1012], ["O", 0.1443, 0.5843, 0.839], ["Sc", 0.4946, 0.9616, 0.3867], ["O", 0.2233, 0.1206, 0.1025], ["O", 0.1205, 0.8117, 0.2645], ["Mg", 0.1672, 0.4172, 0.3383], ["Mg", 0.7109, 0.2985, 0.2609], ["O", 0.4274, 0.9949, 0.559], ["Sc", 0.7659, 0.8067, 0.1895], ["O", 0.7832, 0.7345, 0.6171], ["O", 0.6606, 0.9577, 0.5081], ["O", 0.4069, 0.2299, 0.9618], ["O", 0.8329, 0.1758, 0.244], ["O", 0.2478, 0.6765, 0.5541], ["Sc", 0.8673, 0.4068, 0.7516], ["O", 0.5342, 0.5226, 0.33], ["O", 0.0787, 0.301, 0.9682], ["Sc", 0.9405, 0.5143, 0.2418], ["O", 0.5524, 0.278, 0.182], ["O", 0.0533, 0.7723, 0.7276], ["Sc", 0.0478, 0.1636, 0.8482], ["O", 0.4787, 0.4003, 0.8186], ["O", 0.0398, 0.8777, 0.0148], ["O", 0.673, 0.6055, 0.8581], ["O", 0.5378, 0.819, 0.6885], ["Sc", 0.527, 0.6347, 0.9881], ["Mg", 0.4174, 0.8407, 0.0845], ["Sc", 0.09, 0.4829, 0.9729], ["O", 0.8568, 0.1748, 0.4868], ["Sc", 0.3694, 0.5369, 0.5067], ["Sc", 0.3672, 0.8207, 0.5634], ["Mg", 0.1379, 0.5889, 0.6626], ["Mg", 0.2797, 0.5381, 0.1503], ["O", 0.2589, 0.4618, 0.6552], ["Mg", 0.7635, 0.4913, 0.9803], ["Mg", 0.6329, 0.7726, 0.5431], ["Sc", 0.2266, 0.1842, 0.283], ["O", 0.8499, 0.909, 0.3162], ["O", 0.4195, 0.6405, 0.8413], ["O", 0.1303, 0.176, 0.671], ["O", 0.3615, 0.2151, 0.6559], ["Mg", 0.0454, 0.7392, 0.1276], ["O", 0.8815, 0.6785, 0.1618], ["O", 0.0434, 0.5375, 0.3927], ["Mg", 0.4631, 0.3583, 0.319], ["Mg", 0.9752, 0.2168, 0.3522], ["O", 0.9773, 0.9951, 0.7933], ["O", 0.664, 0.1581, 0.9831], ["O", 0.2282, 0.8973, 0.4655], ["O", 0.2725, 0.4544, 0.992], ["Mg", 0.0699, 0.0306, 0.1109], ["Mg", 0.7451, 0.184, 0.8279], ["O", 0.0104, 0.7494, 0.4844], ["Mg", 0.7708, 0.0919, 0.1092], ["Mg", 0.2568, 0.2907, 0.0464], ["O", 0.4441, 0.039, 0.8045], ["O", 0.9678, 0.5361, 0.6601], ["O", 0.3689, 0.0883, 0.3163], ["O", 0.5329, 0.5543, 0.5852], ["Sc", 0.147, 0.8815, 0.8592], ["O", 0.2694, 0.8723, 0.7124], ["Sc", 0.3193, 0.5041, 0.8283], ["O", 0.6211, 0.0369, 0.2814], ["Mg", 0.7156, 0.261, 0.5569], ["Mg", 0.6078, 0.9832, 0.9576], ["O", 0.4025, 0.8605, 0.2566], ["Sc", 0.5782, 0.0028, 0.6659], ["Sc", 0.3388, 0.0566, 0.9694], ["O", 0.134, 0.2603, 0.4274], ["O", 0.4746, 0.0041, 0.0653], ["Mg", 0.4944, 0.1155, 0.1905], ["O", 0.0977, 0.57, 0.1302], ["Mg", 0.2518, 0.9289, 0.2982], ["Mg", 0.9723, 0.1291, 0.6113], ["O", 0.9195, 0.5042, 0.9037], ["Mg", 0.1553, 0.681, 0.3875], ["O", 0.9899, 0.9661, 0.5534], ["Mg", 0.1326, 0.8308, 0.5891], ["O", 0.7913, 0.5489, 0.3725], ["O", 0.9336, 0.1105, 0.0174], ["O", 0.6278, 0.1811, 0.6916], ["O", 0.0836, 0.0573, 0.2886], ["Sc", 0.9045, 0.6086, 0.5056], ["O", 0.8071, 0.4162, 0.1486], ["O", 0.715, 0.9688, 0.8045], ["Sc", 0.8829, 0.9345, 0.9327], ["O", 0.72, 0.3636, 0.8622], ["O", 0.286, 0.3468, 0.2165], ["O", 0.7397, 0.4259, 0.6233], ["O", 0.5548, 0.8108, 0.94], ["Sc", 0.9054, 0.8614, 0.6732], ["O", 0.3964, 0.6629, 0.1081], ["O", 0.2981, 0.8707, 0.9569], ["Mg", 0.6474, 0.4813, 0.4657], ["O", 0.7538, 0.9282, 0.0596], ["O", 0.3412, 0.3757, 0.449], ["Mg", 0.674, 0.5465, 0.2193], ["O", 0.6199, 0.712, 0.1906], ["Sc", 0.2319, 0.3024, 0.5759], ["O", 0.1961, 0.0581, 0.8549], ["Sc", 0.5662, 0.3172, 0.0092], ["O", 0.2952, 0.589, 0.3288], ["Sc", 0.6805, 0.7754, 0.8055], ["Sc", 0.4736, 0.2252, 0.782], ["O", 0.0249, 0.3461, 0.2364], ["O", 0.6323, 0.3125, 0.4144]]}, "structure_after_r2scan": {"lattice_angstrom": [[11.151, -0.081, 0.156], [-0.081, 11.417, -0.124], [0.156, -0.124, 11.104]], "sites_fractional": [["O", 0.8979, 0.2356, 0.7504], ["Mg", 0.4199, 0.8146, 0.8376], ["Sc", 0.0179, 0.9159, 0.3966], ["O", 0.867, 0.7804, 0.8584], ["Mg", 0.9662, 0.6439, 0.8211], ["O", 0.5829, 0.4829, 0.0628], ["Sc", 0.446, 0.6875, 0.2823], ["Sc", 0.7788, 0.0383, 0.4087], ["Sc", 0.5789, 0.517, 0.7402], ["Sc", 0.2747, 0.0319, 0.6464], ["O", 0.5141, 0.7701, 0.4366], ["Mg", 0.958, 0.254, 0.087], ["O", 0.1423, 0.5731, 0.8339], ["Sc", 0.5054, 0.9497, 0.3965], ["O", 0.2299, 0.1258, 0.0969], ["O", 0.1285, 0.8146, 0.2814], ["Mg", 0.1559, 0.4216, 0.3225], ["Mg", 0.72, 0.304, 0.2625], ["O", 0.4327, 0.9607, 0.5626], ["Sc", 0.7672, 0.8053, 0.1917], ["O", 0.7901, 0.74, 0.6343], ["O", 0.6643, 0.9437, 0.5058], ["O", 0.4154, 0.2318, 0.9484], ["O", 0.8451, 0.1908, 0.222], ["O", 0.2529, 0.673, 0.5404], ["Sc", 0.8493, 0.4088, 0.7591], ["O", 0.5102, 0.5285, 0.3399], ["O", 0.0878, 0.2959, 0.9546], ["Sc", 0.9434, 0.5253, 0.223], ["O", 0.5603, 0.2673, 0.187], ["O", 0.0664, 0.7652, 0.7314], ["Sc", 0.0576, 0.1544, 0.8346], ["O", 0.4619, 0.3939, 0.7752], ["O", 0.0494, 0.8767, 0.0175], ["O", 0.6776, 0.6044, 0.8685], ["O", 0.555, 0.8078, 0.697], ["Sc", 0.5309, 0.6386, 0.0002], ["Mg", 0.412, 0.8479, 0.0937], ["Sc", 0.0891, 0.4744, 0.9693], ["O", 0.8471, 0.2017, 0.474], ["Sc", 0.3581, 0.5214, 0.4881], ["Sc", 0.4175, 0.7712, 0.5915], ["Mg", 0.1299, 0.5803, 0.6581], ["Mg", 0.2806, 0.5337, 0.1412], ["O", 0.2461, 0.4547, 0.6386], ["Mg", 0.7528, 0.4911, 0.9908], ["Mg", 0.6724, 0.7641, 0.5109], ["Sc", 0.2337, 0.1891, 0.2797], ["O", 0.8577, 0.9116, 0.3093], ["O", 0.4329, 0.6288, 0.8377], ["O", 0.1201, 0.17, 0.6551], ["O", 0.3571, 0.1878, 0.6387], ["Mg", 0.0572, 0.7482, 0.1328], ["O", 0.89, 0.6883, 0.1642], ["O", 0.0183, 0.546, 0.3872], ["Mg", 0.4707, 0.357, 0.3144], ["Mg", 0.9713, 0.232, 0.3399], ["O", 0.9932, 0.9844, 0.7877], ["O", 0.6745, 0.1486, 0.9904], ["O", 0.1849, 0.9488, 0.501], ["O", 0.2748, 0.4519, 0.9818], ["Mg", 0.0821, 0.0267, 0.1113], ["Mg", 0.7446, 0.1767, 0.8276], ["O", 0.0103, 0.763, 0.5032], ["Mg", 0.7487, 0.0808, 0.1353], ["Mg", 0.2618, 0.2897, 0.0353], ["O", 0.4733, 0.0323, 0.8149], ["O", 0.9553, 0.5375, 0.6646], ["O", 0.367, 0.0882, 0.3288], ["O", 0.502, 0.5797, 0.5881], ["Sc", 0.1547, 0.8805, 0.8565], ["O", 0.2907, 0.8511, 0.7139], ["Sc", 0.3159, 0.5001, 0.8165], ["O", 0.6353, 0.0406, 0.2888], ["Mg", 0.7033, 0.2788, 0.552], ["Mg", 0.6085, 0.9831, 0.9559], ["O", 0.3948, 0.8602, 0.2727], ["Sc", 0.5903, 0.9903, 0.6742], ["Sc", 0.3482, 0.057, 0.9621], ["O", 0.1262, 0.2744, 0.4156], ["O", 0.4746, 0.0071, 0.0736], ["Mg", 0.4977, 0.1096, 0.2068], ["O", 0.1007, 0.5769, 0.1229], ["Mg", 0.2516, 0.9433, 0.3285], ["Mg", 0.9557, 0.1469, 0.5995], ["O", 0.9144, 0.4988, 0.9132], ["Mg", 0.1437, 0.6749, 0.3827], ["O", 0.9167, 0.9876, 0.5377], ["Mg", 0.1631, 0.8083, 0.5936], ["O", 0.7461, 0.6203, 0.4136], ["O", 0.9592, 0.0995, 0.0052], ["O", 0.6331, 0.1735, 0.6811], ["O", 0.0897, 0.0606, 0.2897], ["Sc", 0.8942, 0.6203, 0.5175], ["O", 0.7866, 0.4466, 0.1747], ["O", 0.7271, 0.9658, 0.8045], ["Sc", 0.8917, 0.9388, 0.9376], ["O", 0.7104, 0.3543, 0.8788], ["O", 0.287, 0.347, 0.2067], ["O", 0.7163, 0.4398, 0.6334], ["O", 0.5578, 0.8101, 0.9477], ["Sc", 0.921, 0.8614, 0.6702], ["O", 0.3867, 0.6702, 0.1101], ["O", 0.3015, 0.8744, 0.9615], ["Mg", 0.6287, 0.5025, 0.4773], ["O", 0.7569, 0.9246, 0.064], ["O", 0.35, 0.3554, 0.4436], ["Mg", 0.6553, 0.5497, 0.2312], ["O", 0.6128, 0.7077, 0.1832], ["Sc", 0.2314, 0.2905, 0.5674], ["O", 0.2116, 0.0534, 0.8361], ["Sc", 0.5729, 0.3042, 0.0117], ["O", 0.2747, 0.5718, 0.3231], ["Sc", 0.6966, 0.7729, 0.8119], ["Sc", 0.4709, 0.2182, 0.7633], ["O", 0.0218, 0.3595, 0.2136], ["O", 0.6333, 0.3422, 0.4106]]}, "run_times": ["r²SCAN and HSE06 on the channel's crystal in our DFT code (8 atoms): 8 s on 16 vCPUs (Intel Xeon).", "melt, quench and vibrations of the glass with PET-MAD, 6 runs (117 atoms): 1,901 to 2,045 s each on 4 vCPUs (AMD EPYC).", "r²SCAN relaxation of the glass in our DFT code, 6 runs (117 atoms): 92 to 457 s each on 16 vCPUs (AMD EPYC, Intel Xeon).", "levels of the glass in our DFT code, once with HSE06 and twice with dielectric-dependent PBE0, 6 runs (117 atoms): 309 to 605 s each on 16 vCPUs (AMD EPYC, Intel Xeon).", "melt and quench of the insulator on the channel with PET-MAD, 10 runs (288 atoms): 1,220 to 2,086 s each on 16 vCPUs (AMD EPYC, Intel Xeon).", "r²SCAN relaxation of the stack in our DFT code, 10 runs (384 atoms): 201 to 552 s each on 16 vCPUs (Intel Xeon)."]}